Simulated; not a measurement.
{"material": "amorphous SiO₂/largely crystalline HfO₂ with an oxide layer of 75% B and 25% Nb", "family": "dipole layers between amorphous silica and largely crystalline hafnia", "design": {"dopant": "Nb", "codopant": "B", "share": 75}, "added_cations_1e14_per_cm2": {"B": 5.44, "Nb": 1.81}, "method": "Learned potentials made this structure. NEP89 quenched the two films, and PET-MAD relaxed them, and then, with every mass set to 25 u, melted the middle of the stack at 5000 K, held it at 3200 K for 4.5 ps, cooled it to 1400 K in 9 ps and then to 100 K, and relaxed it. r²SCAN at 500 eV (PAW, Γ point, dipole correction) then relaxed it for up to 12 steps, towards 0.12 eV/Å. Atoms tagged 0 stayed where the potentials put them, and those tagged 2 moved as one body. The undoped stacks' and crystalline oxides' values were calculated beforehand in the DFT code, with the same PAW files. A threshold shift is the vacuum step of a blank, which is the same stack with a layer of HfO₂, less this stack's.", "check_against_measurements": "This method missed its check: for six elements, differences between mean shifts were 0.32 V off, where 0.25 was allowed and predicting no change gives 0.44. That supports a large change's direction, and not its size. The other quantities are unchecked. No measured shift was compared for B. No measured shift was compared for Nb.", "limits": "There is no silicon channel, gate metal or fixed charge, and the layer was put at the interface by hand. The potentials have no explicit long-range electrostatics. PET-MAD's energies favour large dipoles more than r²SCAN's do, so it probably exaggerates differences between layers. The slab's free faces can set its gap. The melt's height is fixed by an assumed volume for each oxide, which the added thickness mostly repeats.", "note": "This is one small glass. Its step scatters from glass to glass by 0.6 to 1.2 V, depending on the layer, so only the mean of many is a prediction. A state's shares are as the DFT code divides it among the atoms, and another division would give other shares.", "zero_of_the_shifts": "The blank only adds HfO₂ to HfO₂, which should shift nothing, yet its vacuum step lies 0.26 ± 0.05 V from that of the stack with no layer, for an unknown cause. So the zero of these shifts is unsure by about that much, and those from the blank were mostly more negative than the measured ones. This layer's mean shift is negative from the blank and positive from the stack with no layer, so the calculation doesn't show which way it moves a threshold.", "threshold_shift_of_all_cells_V": {"mean": -0.099, "standard_error": 0.079, "cells": 126, "mean_from_the_stack_with_no_layer": 0.168}, "r2SCAN": {"vacuum_step_hafnia_less_silica_eV": -1.676, "slab_gap_eV": 4.042, "highest_filled_state_shares": {"O": 0.95, "Si": 0.0, "Hf": 0.04, "B": 0.0, "Nb": 0.0}, "lowest_empty_state_shares": {"O": 0.34, "Si": 0.0, "Hf": 0.06, "B": 0.02, "Nb": 0.58}, "threshold_shift_V": 0.725, "largest_force_left_eV_per_angstrom": 0.057, "dopants": {"B": {"effective_coordination_number": 2.97, "oxygen_bond_angstrom": 1.369, "share_of_its_oxygens_on_Si": 0.33, "share_of_its_oxygens_on_Hf": 0.4}, "Nb": {"effective_coordination_number": 4.67, "oxygen_bond_angstrom": 1.943, "share_of_its_oxygens_on_Si": 0.17, "share_of_its_oxygens_on_Hf": 0.75}}, "Si_O_Si_bridges": 44, "oxygens_on_one_Si": 8, "O_O_bonds": 0}, "structure_from_the_learned_potentials": {"cell_angstrom": [10.5, 10.5, 29.0], "elements": "O O O O Si O O Si O O O Si O O Si O O Si O O O O O O O O O O Si O Si O Si O O Si O Si O O O O Si O Si O O Si O O Si Si Si O O Si O O O O O Si Si O Si Si O Si Si Si O O O O O O O O O O Hf Hf Hf Hf Hf O Hf O O Hf Hf O O O O O O O O Hf O O O Hf Hf O Hf O O Hf Hf O Hf O O Hf O O O O O O Hf O O Hf Hf Hf O O Hf Hf Hf O Hf O O O O O O O O O O O B O O O O O B B Nb O O B O O B Nb O O B O", "tags": "0100001010110000100011001011011001110111011010101010100011111110001101102121212122212111221212222211221212211112222121111221121121112222111112211111111111111111111111", "positions_angstrom": [[1.927, 1.31, 7.714], [2.106, 7.848, 16.209], [3.949, 4.829, 5.943], [0.362, 1.265, 5.594], [1.901, 1.433, 6.082], [4.692, 8.739, 5.459], [6.706, 6.388, 12.242], [2.369, 4.428, 6.073], [0.843, 1.774, 12.388], [0.579, 6.617, 7.517], [0.777, 9.639, 12.244], [5.061, 3.229, 15.302], [9.398, 4.539, 7.294], [5.057, 4.369, 8.144], [8.849, 8.543, 6.139], [2.846, 0.21, 5.567], [0.185, 0.64, 14.59], [0.757, 1.27, 8.831], [10.086, 7.746, 5.418], [2.122, 8.178, 5.938], [9.069, 0.459, 12.422], [1.946, 2.611, 16.125], [7.41, 8.107, 5.506], [7.438, 3.297, 8.52], [5.608, 2.458, 10.005], [5.612, 6.641, 6.753], [4.822, 7.992, 9.666], [4.173, 6.268, 11.393], [5.364, 5.053, 6.713], [0.216, 4.241, 11.709], [4.054, 2.93, 12.471], [6.166, 9.104, 7.577], [8.04, 3.655, 7.042], [2.695, 3.414, 11.729], [2.397, 8.252, 10.713], [8.933, 8.418, 9.309], [9.86, 1.13, 8.026], [0.101, 0.464, 12.943], [4.362, 1.433, 11.896], [0.863, 2.538, 9.838], [2.357, 2.89, 5.52], [8.454, 9.869, 9.927], [8.01, 7.045, 11.526], [6.804, 4.389, 6.232], [1.172, 2.982, 11.384], [1.598, 4.3, 7.529], [4.518, 8.77, 12.202], [5.981, 8.136, 6.27], [6.707, 0.406, 11.535], [1.528, 5.65, 5.318], [5.446, 1.041, 10.76], [9.491, 1.085, 6.439], [6.086, 3.76, 9.233], [8.904, 10.156, 5.987], [3.611, 9.394, 7.765], [0.962, 7.053, 6.0], [4.08, 2.825, 14.066], [10.404, 8.228, 10.003], [7.901, 7.322, 9.921], [1.107, 10.481, 9.763], [6.336, 5.004, 10.208], [8.072, 10.054, 11.52], [3.927, 7.824, 11.013], [8.875, 8.168, 7.713], [4.966, 9.235, 8.656], [0.256, 5.11, 8.032], [5.197, 4.066, 12.27], [1.052, 9.157, 10.691], [3.306, 9.262, 6.166], [5.569, 5.449, 11.557], [5.018, 0.043, 9.583], [8.444, 2.309, 6.219], [2.533, 6.482, 23.619], [2.476, 0.419, 19.994], [2.529, 1.233, 23.622], [0.265, 6.977, 14.86], [6.03, 8.922, 23.678], [9.763, 3.033, 16.442], [4.278, 1.272, 21.668], [6.236, 10.186, 16.394], [9.531, 5.111, 22.148], [4.281, 2.526, 23.252], [0.782, 7.774, 23.25], [9.737, 3.924, 18.335], [7.78, 7.775, 23.25], [9.659, 10.347, 20.05], [0.686, 6.534, 19.538], [9.326, 7.52, 19.149], [7.78, 1.275, 21.667], [0.781, 2.524, 23.251], [0.619, 1.195, 19.485], [2.531, 8.923, 23.682], [8.034, 4.924, 17.901], [0.782, 3.996, 21.862], [0.777, 1.274, 21.666], [2.531, 3.674, 23.68], [9.529, 6.479, 23.62], [7.778, 6.525, 21.665], [6.604, 7.037, 17.672], [2.71, 9.152, 17.69], [6.029, 6.481, 23.62], [9.531, 3.67, 23.673], [3.888, 8.297, 19.083], [2.533, 10.361, 22.153], [9.774, 9.194, 18.07], [6.03, 1.232, 23.622], [6.03, 5.111, 22.149], [9.607, 0.796, 17.77], [8.528, 6.569, 15.25], [7.615, 6.403, 19.436], [4.223, 1.314, 19.508], [7.78, 9.248, 21.862], [6.031, 10.361, 22.152], [9.531, 8.919, 23.673], [6.031, 3.673, 23.677], [7.924, 0.935, 19.344], [4.278, 6.522, 21.663], [7.788, 9.578, 18.47], [5.991, 0.222, 19.976], [6.755, 1.587, 17.808], [3.772, 3.044, 18.721], [4.28, 3.996, 21.862], [4.28, 7.773, 23.25], [9.282, 2.467, 19.646], [1.082, 2.828, 18.491], [7.781, 2.526, 23.25], [5.845, 8.983, 18.405], [7.156, 5.586, 16.166], [4.281, 9.246, 21.863], [4.162, 4.313, 16.133], [2.588, 4.075, 17.503], [4.402, 6.415, 19.589], [9.532, 10.361, 22.15], [0.784, 9.247, 21.863], [2.531, 5.111, 22.15], [7.78, 3.997, 21.861], [4.244, 0.036, 18.007], [6.151, 7.777, 19.971], [5.989, 5.195, 20.006], [9.582, 5.22, 20.021], [4.609, 8.524, 16.496], [9.531, 1.229, 23.623], [0.78, 6.522, 21.665], [2.533, 5.596, 20.031], [9.298, 6.062, 11.651], [3.642, 6.045, 17.695], [1.45, 6.867, 15.467], [5.609, 6.362, 15.181], [10.4, 5.263, 9.604], [8.112, 8.55, 12.18], [3.681, 7.618, 14.11], [0.791, 5.286, 17.939], [10.126, 5.21, 10.958], [6.098, 1.076, 16.741], [3.908, 6.536, 15.774], [5.226, 1.764, 15.986], [9.584, 8.444, 16.295], [5.34, 9.398, 15.666], [5.254, 9.417, 14.333], [1.148, 8.354, 18.763], [9.599, 7.365, 15.466], [0.421, 1.604, 16.263], [2.18, 5.7, 15.342], [6.534, 3.891, 15.244], [4.459, 8.567, 13.553], [1.335, 0.155, 17.525]]}, "structure_after_r2SCAN": {"cell_angstrom": [10.5, 10.5, 29.0], "elements": "O O O O Si O O Si O O O Si O O Si O O Si O O O O O O O O O O Si O Si O Si O O Si O Si O O O O Si O Si O O Si O O Si Si Si O O Si O O O O O Si Si O Si Si O Si Si Si O O O O O O O O O O Hf Hf Hf Hf Hf O Hf O O Hf Hf O O O O O O O O Hf O O O Hf Hf O Hf O O Hf Hf O Hf O O Hf O O O O O O Hf O O Hf Hf Hf O O Hf Hf Hf O Hf O O O O O O O O O O O B O O O O O B B Nb O O B O O B Nb O O B O", "tags": "0100001010110000100011001011011001110111011010101010100011111110001101102121212122212111221212222211221212211112222121111221121121112222111112211111111111111111111111", "positions_angstrom": [[1.927, 1.31, 7.714], [1.616, 7.424, 16.059], [3.949, 4.829, 5.943], [0.362, 1.265, 5.594], [1.901, 1.433, 6.082], [4.692, 8.739, 5.459], [6.516, 6.378, 12.212], [2.369, 4.428, 6.073], [0.756, 1.701, 12.411], [0.579, 6.617, 7.517], [0.79, 9.549, 12.162], [4.619, 2.805, 15.353], [9.398, 4.539, 7.294], [5.057, 4.369, 8.144], [8.849, 8.543, 6.139], [2.846, 0.21, 5.567], [-0.002, 0.307, 14.49], [0.757, 1.27, 8.831], [10.086, 7.746, 5.418], [2.122, 8.178, 5.938], [9.035, 0.364, 12.265], [1.543, 2.172, 16.18], [7.41, 8.107, 5.506], [7.438, 3.297, 8.52], [5.602, 2.426, 9.993], [5.612, 6.641, 6.753], [4.793, 7.98, 9.649], [4.037, 6.114, 11.19], [5.364, 5.053, 6.713], [0.022, 4.152, 11.703], [3.885, 2.87, 12.432], [6.166, 9.104, 7.577], [8.04, 3.655, 7.042], [2.548, 3.413, 11.705], [2.262, 8.1, 10.476], [8.791, 8.393, 9.295], [9.86, 1.13, 8.026], [0.037, 0.329, 12.846], [4.218, 1.409, 11.797], [0.802, 2.506, 9.855], [2.357, 2.89, 5.52], [8.236, 9.828, 9.865], [7.842, 6.98, 11.469], [6.804, 4.389, 6.232], [1.035, 2.933, 11.411], [1.598, 4.3, 7.529], [4.169, 8.547, 12.182], [5.981, 8.136, 6.27], [6.592, 0.372, 11.6], [1.528, 5.65, 5.318], [5.384, 1.031, 10.755], [9.491, 1.085, 6.439], [6.076, 3.726, 9.224], [8.904, 10.156, 5.987], [3.611, 9.394, 7.765], [0.962, 7.053, 6.0], [3.764, 2.618, 14.001], [10.239, 8.225, 10.016], [7.758, 7.273, 9.862], [1.069, 10.434, 9.708], [6.315, 4.906, 10.27], [7.937, 9.993, 11.471], [3.771, 7.68, 10.873], [8.875, 8.168, 7.713], [4.966, 9.235, 8.656], [0.256, 5.11, 8.032], [5.035, 4.015, 12.324], [0.981, 9.087, 10.594], [3.306, 9.262, 6.166], [5.436, 5.361, 11.541], [5.009, 0.033, 9.57], [8.444, 2.309, 6.219], [2.033, 5.863, 23.528], [1.985, -0.182, 19.914], [2.029, 0.614, 23.531], [-0.199, 6.59, 14.649], [5.531, 8.303, 23.586], [9.33, 2.501, 16.37], [3.778, 0.653, 21.576], [5.735, 9.731, 16.399], [9.032, 4.492, 22.056], [3.781, 1.907, 23.16], [0.282, 7.155, 23.158], [9.234, 3.36, 18.246], [7.28, 7.156, 23.158], [9.172, 9.775, 19.963], [0.174, 5.967, 19.44], [8.827, 6.954, 19.039], [7.28, 0.656, 21.576], [0.281, 1.905, 23.159], [0.134, 0.626, 19.402], [2.032, 8.304, 23.59], [7.572, 4.425, 17.806], [0.283, 3.377, 21.77], [0.277, 0.655, 21.574], [2.032, 3.055, 23.588], [9.03, 5.86, 23.528], [7.278, 5.906, 21.574], [6.096, 6.518, 17.594], [2.22, 8.603, 17.637], [5.529, 5.862, 23.528], [9.031, 3.051, 23.582], [3.42, 7.785, 19.046], [2.034, 9.742, 22.061], [9.272, 8.64, 17.974], [5.531, 0.614, 23.531], [5.531, 4.492, 22.057], [9.157, 0.248, 17.683], [8.083, 6.082, 15.129], [7.128, 5.832, 19.362], [3.729, 0.731, 19.442], [7.281, 8.629, 21.77], [5.531, 9.742, 22.061], [9.032, 8.3, 23.582], [5.532, 3.054, 23.585], [7.429, 0.38, 19.281], [3.779, 5.904, 21.571], [7.306, 9.042, 18.386], [5.491, -0.378, 19.898], [6.218, 1.104, 17.814], [3.302, 2.5, 18.753], [3.781, 3.377, 21.771], [3.781, 7.154, 23.158], [8.769, 1.904, 19.557], [0.592, 2.313, 18.504], [7.282, 1.907, 23.159], [5.36, 8.447, 18.345], [6.704, 5.153, 16.096], [3.781, 8.627, 21.772], [3.688, 3.84, 16.209], [2.14, 3.59, 17.593], [3.914, 5.886, 19.5], [9.033, 9.742, 22.059], [0.285, 8.628, 21.772], [2.032, 4.492, 22.058], [7.281, 3.378, 21.769], [3.732, -0.491, 17.915], [5.668, 7.207, 19.898], [5.489, 4.633, 19.904], [9.084, 4.651, 19.939], [4.145, 8.03, 16.43], [9.032, 0.61, 23.531], [0.28, 5.903, 21.574], [2.042, 4.973, 19.896], [9.118, 5.983, 11.586], [3.081, 5.637, 17.607], [1.002, 6.484, 15.234], [5.119, 5.829, 15.065], [10.39, 5.251, 9.607], [7.972, 8.487, 12.124], [3.299, 7.24, 14.001], [0.274, 4.749, 17.84], [9.997, 5.149, 10.932], [5.571, 0.611, 16.729], [3.435, 6.09, 15.662], [4.702, 1.302, 15.967], [9.107, 7.958, 16.175], [4.833, 8.981, 15.653], [4.719, 9.133, 14.341], [0.65, 7.784, 18.668], [9.139, 6.907, 15.309], [0.045, 1.124, 16.228], [1.768, 5.345, 15.039], [6.116, 3.399, 15.342], [4.024, 8.257, 13.505], [0.9, -0.352, 17.476]]}, "run_times": ["melt and quench of 2 cells with the learned potential PET-MAD, 64 runs (166 atoms): 2,622 to 7,358 s each on 4 vCPUs (AMD EPYC, Intel Xeon).", "r²SCAN relaxation, 128 runs (166 atoms): 108 to 1,376 s each on 16 vCPUs (AMD EPYC, Intel Xeon).", "HSE06 single point, 4 runs (166 atoms): 600 to 848 s each on 16 vCPUs (AMD EPYC, Intel Xeon)."]}